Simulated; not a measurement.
{"formula": "C14H36Cd2Cl8N6", "space_group": "P-1", "property": "spin–orbit splittings at the band edges", "method": {"name": "r²SCAN with spin–orbit coupling", "program": "dft", "known_error": "In our tests on 11 semiconductors with no atom heavier than tellurium, r²SCAN's split-off energies were typically 5% under the measured ones (in Carrier and Wei, arXiv:cond-mat/0403409), while its gaps are usually too narrow, and its spin splittings have had only one test against measurement (Sakano et al., arXiv:1205.3005)."}, "notes": ["The bands, and so the gap, were made self-consistent with spin–orbit coupling, with no atom moved.", "The crystal has an inversion, which with time reversal keeps every level twofold, so no band's spins are split.", "Coordinates of k are in the reciprocal axes of the conventional cell.", "The remaining notes are on the crystal's structure and ground state.", "In a crystal of molecules, the gap in r²SCAN+rVV10 was typically 35 to 45% narrower than by G₀W₀ in our tests."], "structure": {"cell": {"a": 8.293, "b": 9.305, "c": 9.416, "alpha": 94.39, "beta": 102.26, "gamma": 91.18}, "sites": [["N", "2i", 0.0179, 0.306, 0.2769], ["N", "2i", 0.1513, 0.9256, 0.6538], ["N", "2i", 0.3476, 0.6784, 0.7029], ["H", "2i", 0.0158, 0.0594, 0.7778], ["H", "2i", 0.0195, 0.7032, 0.6262], ["H", "2i", 0.0613, 0.5491, 0.8818], ["H", "2i", 0.1178, 0.3774, 0.2988], ["H", "2i", 0.1019, 0.1661, 0.1244], ["H", "2i", 0.1232, 0.1263, 0.5597], ["H", "2i", 0.1586, 0.9488, 0.8778], ["H", "2i", 0.1585, 0.9741, 0.4458], ["H", "2i", 0.1588, 0.7209, 0.9214], ["H", "2i", 0.1824, 0.1402, 0.3095], ["H", "2i", 0.2179, 0.4831, 0.6945], ["H", "2i", 0.2711, 0.6963, 0.6041], ["H", "2i", 0.3479, 0.5373, 0.8664], ["H", "2i", 0.3712, 0.0457, 0.7641], ["H", "2i", 0.3764, 0.8219, 0.8932], ["H", "2i", 0.3812, 0.9445, 0.6012], ["H", "2i", 0.4479, 0.628, 0.6767], ["H", "2i", 0.4597, 0.1718, 0.1979], ["Cd", "2i", 0.341, 0.6708, 0.2855], ["C", "2i", 0.0683, 0.9523, 0.7754], ["C", "2i", 0.0706, 0.1603, 0.2305], ["C", "2i", 0.0922, 0.0108, 0.5298], ["C", "2i", 0.117, 0.6356, 0.8347], ["C", "2i", 0.2586, 0.574, 0.7752], ["C", "2i", 0.3308, 0.9431, 0.6995], ["C", "2i", 0.4065, 0.821, 0.7861], ["Cl", "2i", 0.0937, 0.6411, 0.3973], ["Cl", "2i", 0.2938, 0.8847, 0.1491], ["Cl", "2i", 0.3063, 0.4415, 0.1278], ["Cl", "2i", 0.4046, 0.3162, 0.5229]], "relaxed_in": "r²SCAN+rVV10", "starting_structure": "a measured one from the Crystallography Open Database"}, "values": {"r²SCAN_gap_without_the_coupling_eV": 4.05, "r²SCAN_gap_with_the_coupling_eV": 4.05, "valence_top_at": "zone-boundary point k = (0.5, 0, −0.5)", "conduction_bottom_at": "Γ", "valence_spin_splitting_meV": 0, "valence_spin_splitting_coefficient_α_eV_Å": 0, "conduction_spin_splitting_meV": 0, "conduction_spin_splitting_coefficient_α_eV_Å": 0}, "ground_state": {"method": "r²SCAN+rVV10", "program": "dft", "energy_above_hull_meV_per_atom": 138, "magnetic_order": "none"}, "notes_on_the_results": {"notes": ["Without the coupling, neither edge is a threefold level that lies clear of the other bands, so no split-off energy is given."]}, "run_times": {"this_property": ["r²SCAN single point, 2 runs (66 atoms): 8 s (18 k-points) and 13 s (60 k-points) on 16 vCPUs (AMD EPYC).", "r²SCAN single point with band energies, 3 runs (66 atoms, 18 k-points): from 17 s (bands at 37 k-points) to 52 s (bands at 69 k-points) on 16 vCPUs, summing to 88 s.", "r²SCAN+SOC single point with band energies (66 atoms, 18 k-points, with a search for the band edges over many further k-points): 22 s on 16 vCPUs (AMD EPYC).", "Together these used 35 vCPU-minutes."]}}